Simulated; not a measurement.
{"property": "capture of carriers at a defect's level", "host": "bulk hexagonal BN", "formula": "BN", "space_group": "P6_3/mmc", "defect": "Al on a site of B", "symbol": "Al_B", "level": "(0/-1)", "series": ["Capture at the levels of Al_B in bulk hexagonal BN", "Capture at the (0/-1) level of Al_B in bulk hexagonal BN, alone and with a neighbouring defect", "Capture at the (0/-1) level of defects on a site of B in bulk hexagonal BN", "Capture at the (0/-1) level of Al on a cation's site, in several hosts"], "method": "Every value is calculated by DFT, and not measured, in our plane-wave PAW DFT code. Each is under its method's name: the screened hybrid HSE06; DD-r²SCAN, which is r²SCAN with a share of 1/ε∞ = 0.262 of unscreened exact exchange; the middle-range hybrid HISS; or plain r²SCAN, whose gap is too narrow. The cell has 168 sites, on the measured lattice (Wyckoff, Crystal Structures, volume 1, 1963), with one mean-value k-point and smooth cutoffs centred on 480 eV (HSE06 and HISS) and 510 eV (DD-r²SCAN and r²SCAN). Each charge's start came from a search of many sites, shapes and spins in r²SCAN and HSE06, on an earlier build. HSE06 relaxed those starts. To find two states that a downhill path joins, one charge's structure is then given the other charge and relaxed. Each method relaxed both states at those spins, and followed each along the line through the minima, with closed shells kept unpolarised. Lower electronic states were searched for at both minima's structures, and not at the other points. The points take a looser SCF tolerance than the default, which moved a test's energy by under 0.2 meV. Where the carrier leaves its orbital on the defect, the difference of the two curves is extended as a straight line. Levels have Kumagai and Oba's correction (Phys. Rev. B 89, 195205), and count from that method's own band edges. The ions beyond the cell are added, as a second vibration that a point charge displaces, to the relaxation energies, Huang–Rhys factors, light, barriers and cross-sections. Cross-sections follow Alkauskas, Yan and Van de Walle (Phys. Rev. B 90, 075202), on each method's anharmonic curves. All take HSE06's electron–phonon coupling with the bands within 26 meV of the edge, uncorrected for the cell's charge, and a point charge's Sommerfeld factor at HSE06's harmonic mean mass. That analysis is by our own code. There is no spin–orbit coupling, dispersion term, vibrational entropy or narrowing of the gap by vibrations.", "lab_check": {"result": "This kind missed most of the marks that were set before it was compared with measurements. Only its levels passed. The figures are HSE06's, mostly for Si, Ge and GaN, and no gate oxide or silicon nitride was checked.", "levels": "Passed in HSE06 and DD-r²SCAN, and missed in the other two. 55 of 57 were found, and missed by 0.13 eV on average (10% of the gap), and by up to 0.67. DD-r²SCAN's missed by 0.13, HISS's by 0.18 and r²SCAN's by 0.28. Differences within a host missed by 0.14 eV, which is 90% of their mean size, though those over 0.2 eV had the right sign in 93% of pairs. The only three in oxides (Ga₂O₃ and ZnO) were all about 0.4 eV too shallow (34 to 71% of their depth). HSE06's gaps of GaN and AlN are 8% too narrow, and the other hybrids' 5 to 16% too wide. Oxides' gaps may be further off.", "relaxation_energies": "Missed. 20 were too large by 0.17 eV on average (53% of the measured mean), as an offset and not a factor, and the other hybrids' were larger still. In GaN about 0.07 eV of that comes from how the measured ones are defined. Changes within a host were good to 28%, and those over 0.1 eV had the right sign in 96% of pairs. Ten phonon energies were 37% too low, largely as they leave out the ions beyond the cell.", "light": "Missed. All 16 energies were too low, by 0.45 eV on average (17%; DD-r²SCAN's missed by 12% and HISS's by 11%) and by up to 1.3 in ZnO, though changes over 0.2 eV within a host all had the right sign. Ten widths in GaN were within 11% on average, but their order was unreliable.", "cross_sections": "Missed badly. 30 of 44 got a value. The 16 that release under three times their relaxation energy were off by a median factor of 10, and by up to 10⁵. The other 14 were off by a median factor of about 6,000, and by up to 10¹⁰ or more, nearly all too low, as were all 7 at attractive centres.", "barriers": "Missed. The cross-sections' own had a value for only 11, which missed by 0.02 eV on average, or as much as their size. Of the 16 classical barriers on the curves, 8 were under 0.1 eV, and the rest were 0.12 to 2.3 eV. So a high barrier or a small cross-section here doesn't show that the real capture is slow."}, "known_error": "A random sample, of 69 levels of 25 defects, was repeated in HSE06 in a cell about twice as large, at one k-point. In gaps over 2 eV the levels moved by 0.3% of the gap on average, the relaxation energies by 1.5% of their mean and the barriers by 5% of theirs. In narrower gaps those were 1.3%, 7% and 27%, the last mostly in a few cases. Cross-sections typically moved under twofold, but at worst by over 10⁵ (in Ge). By the later, fuller set of those repeats, about one in nine distances between the minima, and one in seven Huang–Rhys factors, moved by 10% or more. Searching 26 crossings in all coordinates changed their barriers by about 20% of their mean, and lowered 5 by over 0.1 eV. In a small cell, VASP's HSE06 repeated 172 sums of the two relaxation energies to 0.3% of their mean in the wider gaps, and to 0.5% in the narrower. In one more it ended in another electronic state, and was 55% higher. A barrier that rests on an extended curve is rough. Searching 61 defects again, with three times the random moves, found a lower state at 7 of their 183 stable charges (4%).", "definitions": "Q is the mass-weighted distance along the straight line from the higher charge's minimum (x = 0) to the lower's (x = 1). A charge's relaxation energy is its energy at the other's structure above its own minimum. Its phonon energy is from the cell's curvature along Q about that minimum, and its Huang–Rhys factor counts the phonons in its relaxation. A barrier on the curves is the least classical energy at which the two states meet, with the carrier at its band's edge. Tunnelling or a crossing off the line can make a real activation energy far lower, and a repulsive centre's field adds to it. Marcus's is (released − λ)²/4λ, for the mean relaxation energy λ, where the two are within twofold. A capture is inverted if it releases more than the final charge's relaxation energy. Light's energies are vertical ones, between the level and that band's edge. They're given where they lie in the gap and both charges keep the carrier on the defect, and don't show that it glows. A width is at half height, for a Gaussian. It takes one vibration along the line for all those in the cell, and so is narrower than they would give wherever soft and stiff ones both take part. A cross-section is for direct capture by many phonons alone, into one final structure, and is the coefficient over √(3kT/m), with the density-of-states mass. It leaves out capture through excited or hydrogen-like states, other vibrations, Auger capture and light, so a real one can be far larger. The carrier is taken to be in its band, though many oxides trap holes by themselves. A host's atom between the sites, with an empty site beside it, has sometimes just swung aside by about 1 Å, with its bonds whole. A small v is a vacancy.", "notes_with_values_in_HSE06_unless_they_name_another_method": ["Some of these results are doubtful; see the notes after them."], "band_gap_eV": {"HSE06": 5.54, "DD-r²SCAN": 6.74, "HISS": 6.26, "r²SCAN": 4.79}, "level_above_valence_band_eV": {"HSE06": 5.21, "DD-r²SCAN": 5.86, "HISS": 5.84, "r²SCAN": 4.56}, "distance_between_the_minima_u½Å": {"HSE06": 5.55, "DD-r²SCAN": 5.46, "HISS": 5.28, "r²SCAN": 5.63}, "longest_move_of_an_atom_Å": {"HSE06": 0.62, "DD-r²SCAN": 0.61, "HISS": 0.6, "r²SCAN": 0.66}, "part_of_each_relaxation_energy_from_ions_beyond_the_cell_eV": 0.12, "states": [{"charge": 0, "net_spin_μB": 0, "structure_in_HSE06": "One Al lies 0.95 Å from a 3-fold site of B, with 4 N at 1.75 to 2.11 Å.", "relaxation_energy_eV": {"HSE06": 1.92, "DD-r²SCAN": 2.06, "HISS": 2.12, "r²SCAN": 1.86}, "phonon_energy_meV": {"HSE06": 26, "DD-r²SCAN": 28, "HISS": 28, "r²SCAN": 26}, "Huang_Rhys_factor": {"HSE06": 69.0, "DD-r²SCAN": 71.0, "HISS": 71.0, "r²SCAN": 67.0}}, {"charge": -1, "net_spin_μB": 1, "structure_in_HSE06": "One Al lies 0.94 Å from a 3-fold site of B, with 3 N at 1.78 to 1.79 Å.", "relaxation_is_a_rough_one_from_an_extended_curve_in": "HSE06, HISS and r²SCAN", "relaxation_energy_eV": {"HSE06": 1.14, "DD-r²SCAN": 1.02, "HISS": 1.32, "r²SCAN": 1.45}, "phonon_energy_meV": {"HSE06": 24, "DD-r²SCAN": 26, "HISS": 27, "r²SCAN": 24}, "Huang_Rhys_factor": {"HSE06": 43.0, "DD-r²SCAN": 36.0, "HISS": 46.0, "r²SCAN": 55.0}}], "electron_capture": {"reaction": "Al_B(0) + e⁻ → Al_B(-1)", "centre": "neutral", "energy_released_eV": {"HSE06": 0.34, "DD-r²SCAN": 0.88, "HISS": 0.42, "r²SCAN": 0.22}, "barrier_rests_on_an_extended_curve_in": "HSE06, DD-r²SCAN, HISS and r²SCAN", "barrier_on_the_curves_eV": {"DD-r²SCAN": 0.08}, "Marcus's_barrier_eV": {"HSE06": 0.23, "HISS": 0.24, "r²SCAN": 0.31}, "absorbed_light_that_frees_the_carrier_eV": {"HSE06": 2.26, "DD-r²SCAN": 2.94, "HISS": 2.54, "r²SCAN": 2.08}, "direct_multiphonon_cross_section_at_300_K_cm²": {"HSE06": 1.3e-17, "DD-r²SCAN": 1.1e-14, "HISS": 6.3e-18, "r²SCAN": 2.8e-19}, "its_range_among_the_hybrids_in_decades": 3.2, "in_HSE06": {"coupling_eV_per_u½Å": 0.049, "coupling_taken_at": "Al_B(-1)", "Sommerfeld_factor_at_300_K": 1.0, "coefficient_at_300_K_cm³_per_s": 1.4e-10, "cross_section_cm²": {"150 K": 9.6e-21, "450 K": 1.5e-16}, "its_activation_energy_near_300_K_eV": 0.19}}, "hole_capture": {"reaction": "Al_B(-1) + h⁺ → Al_B(0)", "centre": "attractive", "energy_released_eV": {"HSE06": 5.21, "DD-r²SCAN": 5.86, "HISS": 5.84, "r²SCAN": 4.56}, "barrier_on_the_curves_eV": {"HSE06": "over 2.5", "DD-r²SCAN": "over 2.5", "HISS": "over 2.5", "r²SCAN": "over 2.5"}, "Marcus's_barrier_eV": {"HSE06": 2.21, "HISS": 2.47, "r²SCAN": 1.29}, "emitted_light_eV": {"HSE06": 3.28, "DD-r²SCAN": 3.8, "HISS": 3.72, "r²SCAN": 2.71}, "its_width_at_0_K_eV": {"HSE06": 0.54, "DD-r²SCAN": 0.56, "HISS": 0.58, "r²SCAN": 0.51}, "doubts_on_the_cross_section": "An attractive centre often captures much faster through its hydrogen-like states.", "direct_multiphonon_cross_section_at_300_K_cm²": {"HSE06": "under 1e-24", "DD-r²SCAN": "under 1e-24", "HISS": "under 1e-24", "r²SCAN": "under 1e-24"}, "in_HSE06": {"coupling_eV_per_u½Å": 0.019, "coupling_taken_at": "Al_B(-1)", "Sommerfeld_factor_at_300_K": 37.0}}, "agreement_between_methods": {"the_level_lies": {"in the gap's upper half": "HSE06, DD-r²SCAN, HISS and r²SCAN"}, "the_lower_barrier_on_the_curves_is": {"the electron's": "HSE06, DD-r²SCAN, HISS and r²SCAN"}, "the_electron's_capture_is": {"not inverted": "HSE06, DD-r²SCAN, HISS and r²SCAN"}, "the_hole's_capture_is": {"inverted": "HSE06, DD-r²SCAN, HISS and r²SCAN"}, "range_of_λ_among_the_hybrids_as_percent_of_its_mean": 12}, "atoms_in_HSE06": {"orbital_that_takes_the_carrier": "By Löwdin's projections at x = 0.5 and one k-point, which can make like atoms differ, it has 27% on B4 (mostly p), 17% on Al1 (mostly p), 6% on B3 (mostly p) and 5% on B2 (mostly p), and 7% on the half of the atoms that is furthest from the defect.", "bonds_and_near_distances_that_change_most_Å_from_0_to_-1": ["N4–Al1 2.107 → 2.543", "Al1–B4 2.76 → 2.41", "B3–N4 1.495 → 1.439", "N4–B2 1.494 → 1.439", "N6–B4 1.432 → 1.485", "B4–N5 1.432 → 1.485", "N1–Al1 1.747 → 1.790"], "columns": "atom | place at x = 0, in Å from the defect's middle | move to x = 1, in Å | moments at x = 0 and 1, in μB | Bader charges likewise", "nearest_atoms": ["Al1 | 0.00 0.00 0.00 | -0.25 -0.15 0.08 | 0.00 0.23 | 2.50 2.37", "N1 | -1.42 -0.81 0.61 | -0.02 -0.01 0.62 | 0.00 0.05 | -2.33 -2.33", "N2 | 0.00 1.64 0.61 | -0.09 -0.07 -0.06 | 0.00 0.01 | -2.33 -2.32", "N3 | 1.42 -0.81 0.61 | -0.11 -0.05 -0.06 | 0.00 0.01 | -2.33 -2.32", "N4 | 0.00 -0.01 -2.11 | 0.11 0.06 -0.32 | 0.00 0.10 | -2.36 -2.33", "B1 | -1.30 -2.20 0.83 | -0.06 -0.03 0.30 | 0.00 0.01 | 2.29 2.28", "B2 | 0.00 1.46 -2.33 | 0.09 0.02 -0.15 | 0.00 0.02 | 2.28 2.28", "B3 | 1.28 -0.75 -2.33 | 0.06 0.07 -0.15 | 0.00 0.03 | 2.28 2.28", "B4 | -1.28 -0.75 -2.33 | 0.12 0.07 0.23 | 0.00 0.25 | 2.28 1.70", "N5 | -2.51 -0.02 -2.40 | 0.07 0.05 0.09 | 0.00 0.06 | -2.29 -2.29", "N6 | -1.25 -2.18 -2.40 | 0.08 0.03 0.09 | 0.00 0.06 | -2.29 -2.29"]}, "curves_in_HSE06": {"columns": "x | Q in u½Å | the cell's energy in eV above its own minimum, of Al_B(0) | of Al_B(-1). Brackets mark a point that the curve leaves out, as one charge's electrons are changing their state there or before it, and a dash one that wasn't obtained.", "points": ["-0.86 | -4.79 | 2.626 | –", "-0.66 | -3.66 | 1.427 | –", "-0.46 | -2.53 | 0.629 | –", "-0.25 | -1.38 | 0.172 | (0.917)", "0.00 | 0.00 | 0.000 | (0.718)", "0.17 | 0.92 | 0.065 | (0.646)", "0.33 | 1.85 | 0.245 | 0.549", "0.50 | 2.77 | 0.517 | 0.388", "0.67 | 3.70 | 0.871 | 0.203", "0.83 | 4.62 | 1.299 | 0.057", "1.00 | 5.55 | 1.801 | 0.000", "1.27 | 7.03 | 2.774 | 0.174", "1.49 | 8.27 | 3.757 | 0.616", "1.73 | 9.58 | 4.994 | 1.406", "1.98 | 10.97 | 6.521 | 2.599"]}, "host_crystal": {"primitive_cell_Å": ["2.5040 0.0000 0.0000", "-1.2520 2.1685 0.0000", "0.0000 0.0000 6.6610"], "supercell_matrix": [[-2, 3, -1], [-2, 3, 1], [5, 3, -1]], "nearest_image_Å": 12.8, "means_over_directions_in_r²SCAN": {"optical_permittivity": 3.82, "static_permittivity": 5.16, "mean_longitudinal_optical_phonon_meV": 189}, "masses_of_one_band_and_valley_in_HSE06": {"electron": {"density_of_states": 1.2, "harmonic_mean": 0.63}, "hole": {"density_of_states": 2.4, "harmonic_mean": 1.3}}}, "notes_on_the_results": {"notes_with_values_in_HSE06_unless_they_name_another_method": ["Al_B(-1) is never the lowest charge (a negative U), by at least 0.03 eV: 0 and -2 are equal at 5.17 eV from the valence band's edge.", "In HSE06, DD-r²SCAN, HISS and r²SCAN an atom moves by over 0.6 Å, so one straight vibration describes the change only roughly.", "In DD-r²SCAN the relaxation energy of Al_B(-1) is from a calculated point that the curves leave out, where the carrier has partly spread. The extended curve passes above it, at 1.38 eV, since the spreading lowers that point and the extension can overshoot, so the electron's barrier is rough."]}, "run_times": ["HSE06 relaxation and search for lower electronic states in our DFT code, 3 runs (168 atoms): 15 to 32 s each on one H100.", "HSE06 in our DFT code: both charges' relaxations, the points of both curves, and the searches for lower electronic states (168 atoms): 109 s on one H100.", "HSE06 relaxation of the perfect supercell, and band edges in the primitive cell, in our DFT code (168 atoms): 11 s on one H200.", "HSE06 electron–phonon couplings with the band edges in our DFT code (168 atoms): 149 s on one H100.", "DD-r²SCAN in our DFT code: both charges' relaxations, the points of both curves, and the searches for lower electronic states (168 atoms): 179 s on one H100.", "DD-r²SCAN relaxation of the perfect supercell, and band edges in the primitive cell, in our DFT code (168 atoms): 18 s on one H200.", "HISS in our DFT code: both charges' relaxations, the points of both curves, and the searches for lower electronic states (168 atoms): 242 s on one H100.", "HISS relaxation of the perfect supercell, and band edges in the primitive cell, in our DFT code (168 atoms): 29 s on one H100.", "r²SCAN in our DFT code: both charges' relaxations, the points of both curves, and the searches for lower electronic states (168 atoms): 353 s on 32 vCPUs (Intel Xeon 6975P-C).", "r²SCAN relaxation of the perfect supercell, and band edges in the primitive cell, in our DFT code (168 atoms): 11 s on 32 vCPUs (AMD EPYC)."]}